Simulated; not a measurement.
{"series": "Splitting the dimer of AlCl2Z, in the gas", "what_changes": "the ligand Z", "about": "These values are gathered from the members' own records, and the series may have further members that aren't given here. A pair of members is compared in the methods that have both. The methods disagree on it if two put it in opposite orders, each by more than any stated margin, and it's otherwise too close to tell if one is within that margin. Signs are counted likewise. A percentage is null where the mean size is within the margin. Agreement between methods doesn't show that they're right.", "quantities": [{"quantity": "the reaction's enthalpy at 298 K, in kJ/mol", "methods_and_checks": ["Single points, in Gaussian bases, on PBE0-D3(BJ) structures, with shared vibrational and spin–orbit terms. CCSD(T) is in a triple-zeta basis, with MP2's correction to quadruple zeta. A member may never have been made. The check that follows covers only the members that are marked as within it. On 20 measured enthalpies of splitting dimers (halides of Li, Na, K, Al, Ga, In, Sn and Fe, and Al2Me6), ωB97M-V is off by a mean of 5 kJ/mol (3.1%), and passes the marks that were set beforehand."], "members": [{"member": "AlHCl2 (Z = H)", "note": "The dimer is bridged by 2 Cl.", "ωB97M-V": 123.7, "PBE0-D3(BJ)": 129.1, "r²SCAN-D4": 126.3, "ωB97M(2)": 121.4, "CCSD(T)": 122.1}, {"member": "AlMeCl2 (Z = Me)", "note": "It's within the check. The dimer is bridged by 2 Cl.", "ωB97M-V": 128.0, "PBE0-D3(BJ)": 132.6, "r²SCAN-D4": 129.4, "ωB97M(2)": 125.4, "CCSD(T)": 125.5}, {"member": "AlEtCl2 (Z = Et)", "note": "It's within the check. The dimer is bridged by 2 Cl.", "ωB97M-V": 133.4, "PBE0-D3(BJ)": 137.7, "r²SCAN-D4": 133.3, "ωB97M(2)": 129.8, "CCSD(T)": 129.8}, {"member": "Al(vinyl)Cl2 (Z = vinyl, vinyl)", "note": "The dimer is bridged by 2 Cl.", "ωB97M-V": 120.5, "PBE0-D3(BJ)": 125.4, "r²SCAN-D4": 121.3, "ωB97M(2)": 118.0, "CCSD(T)": 118.6}, {"member": "AlFCl2 (Z = F)", "note": "It's within the check. The dimer is bridged by 2 F.", "ωB97M-V": 189.1, "PBE0-D3(BJ)": 186.3, "r²SCAN-D4": 193.8, "ωB97M(2)": 185.7, "CCSD(T)": 191.4}, {"member": "AlCl3 (Z = Cl)", "note": "It's within the check. The dimer is bridged by 2 Cl.", "ωB97M-V": 129.2, "PBE0-D3(BJ)": 134.5, "r²SCAN-D4": 129.8, "ωB97M(2)": 127.1, "CCSD(T)": 126.2}, {"member": "AlCl2Br (Z = Br)", "note": "It's within the check. The dimer is bridged by 2 Cl.", "ωB97M-V": 126.9, "PBE0-D3(BJ)": 132.0, "r²SCAN-D4": 126.4, "ωB97M(2)": 124.6, "CCSD(T)": 124.7}, {"member": "AlCl2(NH2) (Z = NH2, amido)", "note": "The dimer is bridged by 2 NH2.", "ωB97M-V": 275.5, "PBE0-D3(BJ)": 285.3, "r²SCAN-D4": 280.3, "ωB97M(2)": 276.6, "CCSD(T)": 276.6}, {"member": "AlCl2(NMe2) (Z = NMe2, dimethylamido)", "note": "The dimer is bridged by 2 NMe2.", "ωB97M-V": 277.0, "PBE0-D3(BJ)": 276.2, "r²SCAN-D4": 270.3, "ωB97M(2)": 276.0, "CCSD(T)": 275.3}, {"member": "AlCl2(NEtMe) (Z = NEtMe, ethylmethylamido)", "note": "The dimer is bridged by 2 NEtMe.", "ωB97M-V": 282.8, "PBE0-D3(BJ)": 281.2, "r²SCAN-D4": 274.7, "ωB97M(2)": 279.6, "CCSD(T)": 277.9}, {"member": "AlCl2(NEt2) (Z = NEt2, diethylamido)", "note": "The dimer is bridged by 2 NEt2.", "ωB97M-V": 282.9, "PBE0-D3(BJ)": 280.4, "r²SCAN-D4": 273.0, "ωB97M(2)": 278.0, "CCSD(T)": 275.8}, {"member": "AlCl2(OH) (Z = OH, hydroxo)", "note": "The dimer is bridged by 2 OH.", "ωB97M-V": 262.4, "PBE0-D3(BJ)": 264.0, "r²SCAN-D4": 265.7, "ωB97M(2)": 260.4, "CCSD(T)": 264.8}, {"member": "AlCl2(OMe) (Z = OMe, methoxo)", "note": "The dimer is bridged by 2 OMe.", "ωB97M-V": 288.1, "PBE0-D3(BJ)": 287.6, "r²SCAN-D4": 287.7, "ωB97M(2)": 287.3, "CCSD(T)": 291.5}, {"member": "AlCl2(OEt) (Z = OEt, ethoxo)", "note": "The dimer is bridged by 2 OEt.", "ωB97M-V": 298.4, "PBE0-D3(BJ)": 297.4, "r²SCAN-D4": 297.5, "ωB97M(2)": 295.4, "CCSD(T)": 299.1}, {"member": "AlCl2(OiPr) (Z = OiPr, isopropoxo)", "note": "The dimer is bridged by 2 OiPr.", "ωB97M-V": 309.5, "PBE0-D3(BJ)": 307.7, "r²SCAN-D4": 307.2, "ωB97M(2)": 305.5, "CCSD(T)": 308.2}, {"member": "AlCl2(OtBu) (Z = OtBu, tert-butoxo)", "note": "The dimer is bridged by 2 OtBu.", "ωB97M-V": 315.8, "PBE0-D3(BJ)": 313.6, "r²SCAN-D4": 310.7, "ωB97M(2)": 308.9, "CCSD(T)": 311.4}, {"member": "AlCl2(SH) (Z = SH, sulfanyl)", "note": "The dimer is bridged by 2 SH.", "ωB97M-V": 167.1, "PBE0-D3(BJ)": 180.8, "r²SCAN-D4": 170.9, "ωB97M(2)": 165.8, "CCSD(T)": 163.8}, {"member": "AlCl2(SMe) (Z = SMe, methanethiolato)", "note": "The dimer is bridged by 2 SMe.", "ωB97M-V": 202.8, "PBE0-D3(BJ)": 216.9, "r²SCAN-D4": 206.4, "ωB97M(2)": 202.6, "CCSD(T)": 200.6}, {"member": "AlCl2(OAc) (Z = OAc, acetato)", "note": "The dimer is bridged by 2 OAc.", "ωB97M-V": 151.3, "PBE0-D3(BJ)": 149.2, "r²SCAN-D4": 150.5, "ωB97M(2)": 141.9, "CCSD(T)": 145.7}], "agreement": {"margin": 4.0, "all methods": {"on_each_member's_sign": {"agree": 19, "disagree": 0}, "on_each_pair's_order": {"agree": 154, "disagree": 2, "too_close_to_tell": 15}}, "PBE0-D3(BJ) against ωB97M-V": {"on_each_member's_sign": {"agree": 19, "disagree": 0}, "on_each_pair's_order": {"agree": 159, "disagree": 2, "too_close_to_tell": 10}, "mean_difference": 2.82, "mean_absolute_difference_as_percent_of_the_mean_size": 2.1, "mean_absolute_difference_in_changes_between_members_as_percent_of_their_mean_size": 6.8}, "r²SCAN-D4 against ωB97M-V": {"on_each_member's_sign": {"agree": 19, "disagree": 0}, "on_each_pair's_order": {"agree": 156, "disagree": 2, "too_close_to_tell": 13}, "mean_difference": -0.484, "mean_absolute_difference_as_percent_of_the_mean_size": 1.5, "mean_absolute_difference_in_changes_between_members_as_percent_of_their_mean_size": 5.5}, "ωB97M(2) against ωB97M-V": {"on_each_member's_sign": {"agree": 19, "disagree": 0}, "on_each_pair's_order": {"agree": 157, "disagree": 0, "too_close_to_tell": 14}, "mean_difference": -2.86, "mean_absolute_difference_as_percent_of_the_mean_size": 1.4, "mean_absolute_difference_in_changes_between_members_as_percent_of_their_mean_size": 2.9}, "CCSD(T) against ωB97M-V": {"on_each_member's_sign": {"agree": 19, "disagree": 0}, "on_each_pair's_order": {"agree": 157, "disagree": 0, "too_close_to_tell": 14}, "mean_difference": -1.86, "mean_absolute_difference_as_percent_of_the_mean_size": 1.4, "mean_absolute_difference_in_changes_between_members_as_percent_of_their_mean_size": 3.7}}}]}